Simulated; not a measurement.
{"subject": "Diffusion of one Zr adatom on bare α-quartz SiO₂(0001), closed by siloxane bridges", "series": ["Adatoms on bare α-quartz SiO₂(0001), closed by siloxane bridges, in which the adatom changes", "Zr adatoms on bare faces of compounds and semiconductors, in which the substrate changes"], "substrate": "The cell has H₁₄O₇₇Si₃₅ and one adatom, in 12.88 × 12.88 Å at 120°, and is 23.4 Å high. The slab was cut from the bulk crystal, with five planes of Si. Its lowest layers are held at the bulk's places, and their cut bonds are capped with OH. Its top was annealed with the learned potential PET-MAD-S 1.6, and r²SCAN+rVV10 then chose among several forms. Its lattice constants are r²SCAN+rVV10's. Its highest filled level lies at its back. The clean slab was relaxed in each semilocal method, also from one random shake, which found nothing lower by over 0.02 eV.", "method": {"r²SCAN+rVV10": "Plane-wave PAW in the DFT code, with a cutoff of 570 eV (the middle of a smooth one), 2 × 2 k-points centred on Γ, Gaussian smearing of 0.01 eV extrapolated to zero, and a dipole correction. Spin is collinear, with a free moment. Each site and saddle is converged to 0.03 eV/Å on DFT's own forces, and each saddle's DFT curvature along its path is negative or nearly zero, unless a doubt says otherwise. Forces had an SCF tolerance of 1e-6 eV an atom, which is looser than the default. Each energy had the default, and the program's search for lower electronic states.", "rev-vdW-DF2": "Converged in the same way in the same cell, with a cutoff of 510 eV. Its points began at r²SCAN+rVV10's, and it had no search of its own for other sites or paths.", "PBEsol": "Converged in the same way in the same cell, with a cutoff of 510 eV. Its points began at r²SCAN+rVV10's, and it had no search of its own for other sites or paths.", "HSE06+D3(BJ)": "Single points on r²SCAN+rVV10's structures, at 510 eV, with the search for lower electronic states. D3 has its published weights, under which its coefficients can jump along a path, so the barriers are HSE06's without it. Only each route's highest saddle was repeated.", "search": "The learned potential PET-MAD-S v1.6.0, corrected to this case's 389 r²SCAN+rVV10 points, proposed the structures. From 18 unlike places it found 7 sites and traced 10 paths between sites. Exchange with the surface's atoms isn't covered. Every energy here is DFT's, but which sites a saddle joins, and the stability of each point in other directions, rest on that corrected potential. Routes that stop at a minimum beneath the surface weren't sought.", "left_out": "The energies have no zero-point or thermal part, and no spin–orbit coupling. The cell is neutral, and the surface has no defects but those named."}, "known_errors": ["Against 87 measured barriers on flat faces, mostly of metals, r²SCAN+rVV10's median error is 26% (0.08 eV), more often too high than too low, which misses our mark of 20%. Between cases that share an adatom or a substrate and differ by over 0.1 eV, it has the right order in 169 of 186 pairs, with a mean error of 47% of the mean difference. The measurements have errors too, and those of different laboratories sometimes differ severalfold. Only 9 of them aren't on metals (Ge(001), Si(001), TiO2(110), graphene), and there the median error is 31% (0.09 eV), or 26% in PBEsol.", "Against 26 measured adsorption energies of metal atoms, nearly all on metals, r²SCAN+rVV10's median error is 26% (0.53 eV; always guessing the measured median gives 15%), and it binds too strongly in 21. That misses our mark of 10%.", "A harder search from other starts, begun on another potential, was made for 19 random cases of this sort (4 slower ones, on the less symmetric faces above all, had not ended, and may do worse). It changed 1 of 18 barriers by over 0.03 eV (+0.12 eV), and 3 more had a value in only one of the searches. Rearranged structures are only met by chance, and it met one over 0.1 eV below the usual search's lowest in 4 of those cases. In one its lowest site was 0.1 eV (3%) lower.", "Thicker or wider slabs of this sort weren't tried with an adatom."], "meanings": "An adsorption energy is from the clean slab and the free atom, and is negative where the atom binds. A barrier for hopping is the highest saddle on the lowest route that was found from the adatom's lowest site to a copy of it, less that site's energy. A structure counts as rearranged, and not as a site, if an atom of the slab has left its place, or if the adatom lies over 2 Å below where it would touch the slab from above (by covalent radii).", "doubts": ["Some of these results are doubtful; see the notes after them."], "energies_eV": {"barrier for hopping, in the easiest direction": {"r²SCAN+rVV10": 0.132, "rev-vdW-DF2": 0.192, "PBEsol": 0.185, "HSE06": 0.016}, "barrier for hopping, in any other direction": {"r²SCAN+rVV10": 0.155, "rev-vdW-DF2": 0.217, "PBEsol": 0.208, "HSE06": 0.043}, "adsorption energy": {"r²SCAN+rVV10": -0.445, "rev-vdW-DF2": -0.464, "PBEsol": -0.491, "HSE06+D3(BJ)": -0.492}}, "agreement_between_methods": ["The barrier for hopping spans 0.176 eV among these 4 methods, or 134% of their mean size.", "The adsorption energy spans 0.047 eV among these 4 methods, or 10% of their mean size.", "They agree on the sign of each energy that more than one of them gives."], "rates_per_second": {"about": "At 25, 100, 250 and 400 °C, for crossing one copy of that saddle from the site that its barrier counts from, by transition-state theory with no tunnelling or recrossing. Every method takes r²SCAN+rVV10's prefactors, which treat the adatom alone, on a held slab, as a quantum harmonic oscillator. The prefactors haven't been checked against measurements, and an error of 0.1 eV in a barrier changes a rate 49-fold at 25 °C and 5.6-fold at 400 °C.", "hopping, in the easiest direction": {"prefactor": "3.3e12, 3.3e12, 3.3e12, 3.3e12 (from vibrations of 1.1, 1.5 and 2.2 THz at the site, and 0.6 and 2.0 THz across the saddle)", "note": "The barrier is under 3 kT from 25 °C in HSE06, and from 250 °C in r²SCAN+rVV10. The motion is then no longer by separate hops, and the rate is only a scale.", "r²SCAN+rVV10": "1.9e10, 5.4e10, 1.7e11, 3.4e11", "rev-vdW-DF2": "1.9e9, 8.3e9, 4.6e10, 1.2e11", "PBEsol": "2.4e9, 1.0e10, 5.4e10, 1.3e11", "HSE06": "1.8e12, 2.0e12, 2.3e12, 2.5e12", "fastest_over_slowest": "9.4e2, 2.4e2, 50, 21"}, "hopping, in any other direction": {"prefactor": "3.0e12, 3.0e12, 3.0e12, 3.0e12 (from vibrations of 1.1, 1.5 and 2.2 THz at the site, and 0.7 and 1.8 THz across the saddle)", "note": "The barrier is under 3 kT from 25 °C in HSE06, and from 400 °C in r²SCAN+rVV10. The motion is then no longer by separate hops, and the rate is only a scale.", "r²SCAN+rVV10": "7.2e9, 2.4e10, 9.6e10, 2.1e11", "rev-vdW-DF2": "6.5e8, 3.5e9, 2.4e10, 7.1e10", "PBEsol": "9.2e8, 4.7e9, 3.0e10, 8.3e10", "HSE06": "5.7e11, 7.9e11, 1.2e12, 1.4e12", "fastest_over_slowest": "8.7e2, 2.2e2, 47, 20"}}, "routes_in_r²SCAN+rVV10": {"barrier for hopping, in the easiest direction": "On the corrected potential the route has 3 moves, of 1.7, 3.1 and 0.4 Å, and advances by (-0.9, 4.8) Å.", "barrier for hopping, in any other direction": "On the corrected potential the route has 2 moves, of 3.7 and 1.7 Å, and advances by (-3.7, -3.2) Å."}, "sites_and_saddles_in_r²SCAN+rVV10": {"lowest site": {"nearest_neighbours_A": "1 O at 2.67, 1 O at 2.71, 1 O at 2.83, 1 O at 3.58, 1 O at 3.64, 1 O at 3.68, 1 Si at 3.77, 1 Si at 3.78, 2 Si at 3.79", "height_over_the_clean_slab's_outermost_atom_A": 1.91, "most_displaced_atom_of_the_slab": "O, by 0.03 Å", "adatom's_Bader_charge_e": 0.21, "adatom's_Hirshfeld_moment_muB": 3.49, "cell's_moment_muB": 4.0, "highest_filled_and_lowest_empty_level_at_the_sampled_k_points_from_the_vacuum_eV": {"HSE06+D3(BJ)": [-3.36, -2.81]}, "atoms_around_the_adatom_A": "Zr 0.00 0.00 0.00; O 0.31 -1.81 -1.93; O 1.36 1.23 -2.00; O -1.78 0.62 -2.12; O -0.60 2.96 -1.93; O -2.31 -1.95 -2.01; O 2.81 -0.96 -2.16; Si 1.78 -2.12 -2.55; Si -0.97 -2.60 -2.57; Si 2.73 0.59 -2.56; Si 0.85 2.68 -2.55; Si -2.84 -0.52 -2.53; Si -1.88 2.19 -2.55"}, "saddle of the hop in the easiest direction": {"energy_over_the_lowest_site_eV": 0.132, "nearest_neighbours_A": "1 O at 2.61, 1 O at 3.14, 1 Si at 3.29, 1 O at 3.59, 1 Si at 3.60", "height_over_the_clean_slab's_outermost_atom_A": 2.49, "most_displaced_atom_of_the_slab": "O, by 0.04 Å", "adatom's_Bader_charge_e": 0.15, "adatom's_Hirshfeld_moment_muB": 3.63, "cell's_moment_muB": 4.0, "highest_filled_and_lowest_empty_level_at_the_sampled_k_points_from_the_vacuum_eV": {"r²SCAN+rVV10": [-3.13, -2.62], "HSE06+D3(BJ)": [-3.51, -2.38]}, "adatom's_rough_share_of_the_motion_along_the_path": 0.99, "atoms_around_the_adatom_A": "Zr 0.00 0.00 0.00; O -0.50 0.70 -2.47; O 1.48 -1.00 -2.58; Si 0.98 0.44 -3.11; O -1.69 -1.61 -2.73; Si -1.78 -0.06 -3.13; O 2.01 1.60 -2.74; O -3.12 0.60 -2.57"}, "saddle of the hop in another direction": {"energy_over_the_lowest_site_eV": 0.155, "nearest_neighbours_A": "1 O at 2.66, 1 O at 3.04, 1 Si at 3.28, 1 O at 3.56, 1 Si at 3.56", "height_over_the_clean_slab's_outermost_atom_A": 2.46, "most_displaced_atom_of_the_slab": "O, by 0.04 Å", "adatom's_Bader_charge_e": 0.15, "adatom's_Hirshfeld_moment_muB": 3.63, "cell's_moment_muB": 4.0, "highest_filled_and_lowest_empty_level_at_the_sampled_k_points_from_the_vacuum_eV": {"r²SCAN+rVV10": [-3.15, -2.65], "HSE06+D3(BJ)": [-3.52, -2.41]}, "adatom's_rough_share_of_the_motion_along_the_path": 0.99, "atoms_around_the_adatom_A": "Zr 0.00 0.00 0.00; O -0.83 -0.29 -2.51; O 1.78 -0.19 -2.45; Si 0.51 -0.97 -3.09; O -0.33 2.28 -2.71; Si -1.38 1.13 -3.09; O 0.59 -2.53 -2.71; O -2.84 1.40 -2.47"}}, "clean_surface": {"band_edges_on_a_Γ_centred_3x3_mesh_from_the_vacuum_eV": {"r²SCAN+rVV10": [-8.75, -2.25], "HSE06+D3(BJ)": [-9.68, -1.99]}, "the_same_at_the_k_points_of_the_adatom's_runs,_which_can_miss_the_edges": {"r²SCAN+rVV10": [-8.75, -2.25], "HSE06+D3(BJ)": [-9.68, -1.99]}}, "free_atom": {"moment_muB": {"r²SCAN+rVV10": 4.0, "rev-vdW-DF2": 2.0, "PBEsol": 4.0, "HSE06+D3(BJ)": 4.0}, "note": "Each is that method's lowest state, while the real atom has 2 unpaired electrons (by ASE's table)."}, "notes_on_the_results": {"doubts": ["The search in r²SCAN+rVV10 ended with a site or path that DFT hadn't converged and that might change a barrier.", "In r²SCAN+rVV10 the routes are those of an earlier round of the search. The last round's corrected potential lost one of them, or put its site or top at a point that DFT hadn't converged, within 0.1 eV."]}, "run_times": ["r²SCAN+rVV10 relaxation of a clean slab (126 atoms): 133 s on 16 vCPUs (AMD EPYC).", "search for sites and paths on the learned potential PET-MAD-S v1.6.0 (127 atoms): 890 s on 16 vCPUs (Intel Xeon).", "r²SCAN+rVV10 single points that steer the search in the DFT code, 28 runs (127 atoms): 334 to 3,082 s each on 16 vCPUs (AMD EPYC, AMD EPYC 9755, Intel Xeon, Intel Xeon 6975P-C, Intel Xeon Platinum 8488C).", "search for sites and paths on the learned potential PET-MAD-S v1.6.0, corrected to the DFT points so far, 19 runs (127 atoms): 365 to 4,865 s each on 16 vCPUs (AMD EPYC, Intel Xeon).", "r²SCAN+rVV10 points that settle a minimum, and its search for lower states, in the DFT code, 4 runs (127 atoms): 905 to 6,927 s each on 16 vCPUs (AMD EPYC, Intel Xeon).", "r²SCAN+rVV10 points that settle a saddle, and its search for lower states, in the DFT code, 16 runs (127 atoms): 721 to 13,073 s each on 16 vCPUs (AMD EPYC, AMD EPYC 9755, Intel Xeon).", "r²SCAN+rVV10 points that settle a minimum, and its search for lower states, in the DFT code, 6 runs (127 atoms): 66 to 303 s each on one H100.", "r²SCAN+rVV10 points that settle a saddle, and its search for lower states, in the DFT code, 22 runs (127 atoms): 45 to 570 s each on one H100.", "r²SCAN+rVV10 single points that steer the search in the DFT code, 4 runs (127 atoms): 18 to 34 s each on one H100.", "r²SCAN+rVV10 single point of a clean slab, with the search for lower states, in the DFT code (126 atoms): 94 s on 16 vCPUs (AMD EPYC).", "r²SCAN+rVV10 states of a free atom in the DFT code (1 atoms): 752 s on 8 vCPUs (AMD EPYC).", "r²SCAN+rVV10 single point of a clean slab, for its band edges, in the DFT code (126 atoms): 9 s on one H200.", "r²SCAN+rVV10 single points for the adatom's vibrations in the DFT code, 4 runs (127 atoms): 32 to 37 s each on one H100.", "rev-vdW-DF2 relaxation of a clean slab, 2 runs (126 atoms): 51 to 111 s each on 16 vCPUs (AMD EPYC).", "rev-vdW-DF2 single point of a clean slab, with the search for lower states, in the DFT code (126 atoms): 117 s on 16 vCPUs (AMD EPYC).", "rev-vdW-DF2 states of a free atom in the DFT code (1 atoms): 83 s on 8 vCPUs (AMD EPYC).", "rev-vdW-DF2 points that settle a saddle, and its search for lower states, in the DFT code, 3 runs (127 atoms): 73 to 129 s each on one H100.", "rev-vdW-DF2 points that settle a minimum, and its search for lower states, in the DFT code (127 atoms): 48 s on one H100.", "PBEsol relaxation of a clean slab, 2 runs (126 atoms): 35 to 86 s each on 16 vCPUs (AMD EPYC).", "PBEsol single point of a clean slab, with the search for lower states, in the DFT code (126 atoms): 106 s on 16 vCPUs (AMD EPYC).", "PBEsol states of a free atom in the DFT code (1 atoms): 55 s on 8 vCPUs (AMD EPYC).", "PBEsol points that settle a saddle, and its search for lower states, in the DFT code, 3 runs (127 atoms): 63 to 79 s each on one H100.", "PBEsol points that settle a minimum, and its search for lower states, in the DFT code (127 atoms): 42 s on one H100.", "HSE06+D3(BJ) single point of a clean slab, with the search for lower states, in the DFT code (126 atoms): 33 s on one H200.", "HSE06+D3(BJ) states of a free atom in the DFT code (1 atoms): 553 s on 8 vCPUs (Intel Xeon).", "HSE06+D3(BJ) single point of a clean slab, for its band edges, in the DFT code (126 atoms): 13 s on one H100.", "HSE06+D3(BJ) single points, with the search for lower states, in the DFT code, 2 runs (127 atoms): 258 to 266 s each on one H100."]}